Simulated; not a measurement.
{"series": "Rh(cyclo[CCHCHCHCH])* → Rh* + cyclo[CCHCHCHCH]*, on the clean faces of conductors", "what_changes": "the face", "about": "These values are gathered from the members' own records, and the series may have further members that aren't given here. A pair of members is compared in the methods that have both. The methods disagree on it if two put it in opposite orders, each by more than any stated margin, and it's otherwise too close to tell if one is within that margin. Signs are counted likewise. A percentage is null where the mean size is within the margin. Agreement between methods doesn't show that they're right.", "quantities": [{"quantity": "the reaction's energy, in eV", "methods_and_checks": ["Plane-wave PAW DFT. rev-vdW-DF2 made the structures and vibrations, from starts that learned potentials proposed, and r²SCAN+rVV10, optB88-vdW and RPBE are single points on those structures. optB88-vdW is close kin to rev-vdW-DF2, so their agreement shows little, and RPBE has no dispersion, so it binds large fragments too weakly. A star marks what is adsorbed. Each fragment is alone in its cell on a clean face, where a film that grows is crowded and rough. Energies are electronic, with no zero-point energy unless they say so. Against 9 binding energies of H, O and small molecules on Ru, Rh and Ir, derived from measurements, the mean absolute error was 0.33 eV (29% of the mean size) in rev-vdW-DF2, 0.49 (43%) in r²SCAN+rVV10, 0.33 (29%) in optB88-vdW and 0.29 (25%) in RPBE. In rev-vdW-DF2, all of them were too strong. RPBE's error is mostly that of NH₃ and two alkanes, which it binds too weakly or not at all. In rev-vdW-DF2, 7 differences between them of over 0.2 eV (0.61 on average) were 25% off, and 100% had the right sign. So rev-vdW-DF2 missed our pass mark (0.2 eV and 25%, with differences under 50% off and 85% right in sign). Trends between faces are barely tested. No measured case had a halogen, a precursor or a large ligand, or was on Mo or a compound. In all 26 whole reactions that were checked against tabulated enthalpies (of metal halides, carbonyls and RuO₄), all four methods put the way from the gaseous precursor to the film too far uphill, by a mean 1.6 to 1.9 eV a molecule (47% to 57% of the mean size). Their spread doesn't show this error, and how it's shared among the steps is unknown."], "members": [{"member": "MnP-type RhSi(011)", "rev-vdW-DF2": 1.17, "r²SCAN+rVV10": 1.27, "optB88-vdW": 1.08, "RPBE": 1.17}, {"member": "Rh(100)", "note": "Rh(cyclo[CCHCHCHCH])* has a ring that lies on the slab, and holds its Rh by only one carbon, so it's well on the way to splitting.", "rev-vdW-DF2": 0.5, "r²SCAN+rVV10": 0.58, "optB88-vdW": 0.43, "RPBE": 0.39}, {"member": "Rh(111)", "note": "Rh(cyclo[CCHCHCHCH])* has a ring that lies on the slab, and holds its Rh by only one carbon, so it's well on the way to splitting.", "rev-vdW-DF2": 0.83, "r²SCAN+rVV10": 0.91, "optB88-vdW": 0.81, "RPBE": 0.78}, {"member": "Rh(211)", "note": "Rh(cyclo[CCHCHCHCH])* has a ring that lies on the slab, and holds its Rh by only one carbon, so it's well on the way to splitting.", "rev-vdW-DF2": 0.07, "r²SCAN+rVV10": -0.04, "optB88-vdW": 0.12, "RPBE": 0.33}, {"member": "RhAl(110)", "rev-vdW-DF2": 0.59, "r²SCAN+rVV10": 0.71, "optB88-vdW": 0.45, "RPBE": 0.68}], "agreement": {"margin": 0.05, "all methods but RPBE": {"on_each_member's_sign": {"agree": 4, "disagree": 0, "too_close_to_tell": 1}, "on_each_pair's_order": {"agree": 9, "disagree": 0, "too_close_to_tell": 1}}, "all methods": {"on_each_member's_sign": {"agree": 4, "disagree": 0, "too_close_to_tell": 1}, "on_each_pair's_order": {"agree": 9, "disagree": 0, "too_close_to_tell": 1}}, "r²SCAN+rVV10 against rev-vdW-DF2": {"on_each_member's_sign": {"agree": 4, "disagree": 0, "too_close_to_tell": 1}, "on_each_pair's_order": {"agree": 10, "disagree": 0}, "mean_difference": 0.054, "mean_absolute_difference_as_percent_of_the_mean_size": 15.5, "mean_absolute_difference_in_changes_between_members_as_percent_of_their_mean_size": 19.0}, "optB88-vdW against rev-vdW-DF2": {"on_each_member's_sign": {"agree": 5, "disagree": 0}, "on_each_pair's_order": {"agree": 9, "disagree": 0, "too_close_to_tell": 1}, "mean_difference": -0.054, "mean_absolute_difference_as_percent_of_the_mean_size": 11.7, "mean_absolute_difference_in_changes_between_members_as_percent_of_their_mean_size": 17.8}, "RPBE against rev-vdW-DF2": {"on_each_member's_sign": {"agree": 5, "disagree": 0}, "on_each_pair's_order": {"agree": 10, "disagree": 0}, "mean_difference": 0.038, "mean_absolute_difference_as_percent_of_the_mean_size": 16.1, "mean_absolute_difference_in_changes_between_members_as_percent_of_their_mean_size": 34.8}}}, {"quantity": "the barrier, as the rise from the reactants to the highest of them, the top and the products, in eV", "methods_and_checks": ["Plane-wave PAW DFT. rev-vdW-DF2 made the structures and vibrations, from starts that learned potentials proposed, and r²SCAN+rVV10, optB88-vdW and RPBE are single points on those structures. optB88-vdW is close kin to rev-vdW-DF2, so their agreement shows little, and RPBE has no dispersion, so it binds large fragments too weakly. A star marks what is adsorbed. Each fragment is alone in its cell on a clean face, where a film that grows is crowded and rough. Energies are electronic, with no zero-point energy unless they say so. Against 15 barriers of small molecules on Ru, Rh, Ir and NiAl, derived from measurements (three are those of functionals that match molecular beams, one of them RPBE), the mean absolute error was 0.41 eV (46% of the mean size) in rev-vdW-DF2, 0.50 (55%) in r²SCAN+rVV10, 0.35 (39%) in optB88-vdW and 0.16 (18%) in RPBE. On average rev-vdW-DF2 put the 7 from the gas 0.56 eV (77%) too low, the 5 splittings on the surface 0.29 eV (31%) too low and the 3 recombinations 0.28 eV (22%) too high. In rev-vdW-DF2, 29 differences between them of over 0.2 eV (0.87 on average) were 58% off, and 86% had the right sign. So rev-vdW-DF2 missed our pass mark (0.2 eV and 25%, with differences under 50% off and 85% right in sign). RPBE met it. Trends between faces are barely tested. No measured case had a halogen, a precursor or a large ligand, or was on Mo or a silicide. In all 26 whole reactions that were checked against tabulated enthalpies (of metal halides, carbonyls and RuO₄), all four methods put the way from the gaseous precursor to the film too far uphill, by a mean 1.6 to 1.9 eV a molecule (47% to 57% of the mean size). Their spread doesn't show this error, and how it's shared among the steps is unknown."], "members": [{"member": "MnP-type RhSi(011)", "note": "On a rigid slab the saddle has no imaginary mode, so its lowest one is left out of the rates.", "rev-vdW-DF2": 1.65, "r²SCAN+rVV10": 1.78, "optB88-vdW": 1.58, "RPBE": 1.59}, {"member": "Rh(100)", "note": "Rh(cyclo[CCHCHCHCH])* has a ring that lies on the slab, and holds its Rh by only one carbon, so it's well on the way to splitting. On a rigid slab the saddle has no imaginary mode, so its lowest one is left out of the rates.", "rev-vdW-DF2": 0.56, "r²SCAN+rVV10": 0.66, "optB88-vdW": 0.5, "RPBE": 0.5}, {"member": "Rh(111)", "note": "Rh(cyclo[CCHCHCHCH])* has a ring that lies on the slab, and holds its Rh by only one carbon, so it's well on the way to splitting.", "rev-vdW-DF2": 0.92, "r²SCAN+rVV10": 1.01, "optB88-vdW": 0.87, "RPBE": 0.88}, {"member": "Rh(211)", "note": "Rh(cyclo[CCHCHCHCH])* has a ring that lies on the slab, and holds its Rh by only one carbon, so it's well on the way to splitting.", "rev-vdW-DF2": 0.95, "r²SCAN+rVV10": 0.97, "optB88-vdW": 0.92, "RPBE": 0.87}, {"member": "RhAl(110)", "note": "On a rigid slab the saddle has no imaginary mode, so its lowest one is left out of the rates.", "rev-vdW-DF2": 0.68, "r²SCAN+rVV10": 0.74, "optB88-vdW": 0.59, "RPBE": 0.72}], "agreement": {"margin": 0.05, "all methods but RPBE": {"on_each_member's_sign": {"agree": 5, "disagree": 0}, "on_each_pair's_order": {"agree": 9, "disagree": 0, "too_close_to_tell": 1}}, "all methods": {"on_each_member's_sign": {"agree": 5, "disagree": 0}, "on_each_pair's_order": {"agree": 9, "disagree": 0, "too_close_to_tell": 1}}, "r²SCAN+rVV10 against rev-vdW-DF2": {"on_each_member's_sign": {"agree": 5, "disagree": 0}, "on_each_pair's_order": {"agree": 9, "disagree": 0, "too_close_to_tell": 1}, "mean_difference": 0.08, "mean_absolute_difference_as_percent_of_the_mean_size": 8.4, "mean_absolute_difference_in_changes_between_members_as_percent_of_their_mean_size": 10.6}, "optB88-vdW against rev-vdW-DF2": {"on_each_member's_sign": {"agree": 5, "disagree": 0}, "on_each_pair's_order": {"agree": 9, "disagree": 0, "too_close_to_tell": 1}, "mean_difference": -0.06, "mean_absolute_difference_as_percent_of_the_mean_size": 6.3, "mean_absolute_difference_in_changes_between_members_as_percent_of_their_mean_size": 5.7}, "RPBE against rev-vdW-DF2": {"on_each_member's_sign": {"agree": 5, "disagree": 0}, "on_each_pair's_order": {"agree": 9, "disagree": 0, "too_close_to_tell": 1}, "mean_difference": -0.04, "mean_absolute_difference_as_percent_of_the_mean_size": 5.9, "mean_absolute_difference_in_changes_between_members_as_percent_of_their_mean_size": 10.6}}}]}